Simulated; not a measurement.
{"series": "SiHF2* → SiHF* + F*, on the clean faces of conductors", "what_changes": "the face", "about": "These values are gathered from the members' own records, and the series may have further members that aren't given here. A pair of members is compared in the methods that have both. The methods disagree on it if two put it in opposite orders, each by more than any stated margin, and it's otherwise too close to tell if one is within that margin. Signs are counted likewise. A percentage is null where the mean size is within the margin. Agreement between methods doesn't show that they're right.", "quantities": [{"quantity": "the reaction's energy, in eV", "methods_and_checks": ["Plane-wave PAW DFT. rev-vdW-DF2 made the structures and vibrations, from starts that learned potentials proposed, and r²SCAN+rVV10, optB88-vdW and RPBE are single points on those structures. optB88-vdW is close kin to rev-vdW-DF2, so their agreement shows little, and RPBE has no dispersion, so it binds large fragments too weakly. A star marks what is adsorbed. Each fragment is alone in its cell on a clean face, where a film that grows is crowded and rough. Energies are electronic, with no zero-point energy unless they say so. Against 9 binding energies of H, O and small molecules on Ru, Rh and Ir, derived from measurements, the mean absolute error was 0.33 eV (29% of the mean size) in rev-vdW-DF2, 0.49 (43%) in r²SCAN+rVV10, 0.33 (29%) in optB88-vdW and 0.29 (25%) in RPBE. In rev-vdW-DF2, all of them were too strong. RPBE's error is mostly that of NH₃ and two alkanes, which it binds too weakly or not at all. In rev-vdW-DF2, 7 differences between them of over 0.2 eV (0.61 on average) were 25% off, and 100% had the right sign. So rev-vdW-DF2 missed our pass mark (0.2 eV and 25%, with differences under 50% off and 85% right in sign). Trends between faces are barely tested. No measured case had a halogen, a precursor or a large ligand, or was on Mo or a compound."], "members": [{"member": "C49-TiSi₂(021)", "rev-vdW-DF2": 0.14, "r²SCAN+rVV10": 0.07, "optB88-vdW": 0.16, "RPBE": 0.12}, {"member": "C54-TiSi₂(111)", "rev-vdW-DF2": 0.19, "r²SCAN+rVV10": 0.23, "optB88-vdW": 0.23, "RPBE": 0.09}, {"member": "C54-TiSi₂(131)", "rev-vdW-DF2": -0.36, "r²SCAN+rVV10": -0.31, "optB88-vdW": -0.38, "RPBE": -0.45}, {"member": "CoSi(100)", "rev-vdW-DF2": 0.57, "r²SCAN+rVV10": 0.58, "optB88-vdW": 0.58, "RPBE": 0.54}, {"member": "CoSi₂(110)", "rev-vdW-DF2": 0.36, "r²SCAN+rVV10": 0.43, "optB88-vdW": 0.33, "RPBE": 0.42}, {"member": "CoSi₂(111)", "rev-vdW-DF2": 0.27, "r²SCAN+rVV10": 0.18, "optB88-vdW": 0.31}, {"member": "CsCl-type RuSi(110)", "rev-vdW-DF2": 0.96, "r²SCAN+rVV10": 1.16, "optB88-vdW": 0.79, "RPBE": 0.9}, {"member": "HfSi(210)", "rev-vdW-DF2": -0.24, "r²SCAN+rVV10": -0.19, "optB88-vdW": -0.24}, {"member": "Ir(100)", "rev-vdW-DF2": 0.66, "r²SCAN+rVV10": 0.57, "optB88-vdW": 0.72, "RPBE": 0.8}, {"member": "Ir(111)", "rev-vdW-DF2": 1.03, "r²SCAN+rVV10": 1.02, "optB88-vdW": 1.1, "RPBE": 1.11}, {"member": "Ir(211)", "rev-vdW-DF2": 0.33, "r²SCAN+rVV10": 0.27, "optB88-vdW": 0.42, "RPBE": 0.41}, {"member": "IrSi(011)", "rev-vdW-DF2": -0.24, "r²SCAN+rVV10": -0.27, "RPBE": -0.24}, {"member": "MnP-type RhSi(011)", "rev-vdW-DF2": -0.17, "r²SCAN+rVV10": -0.13, "optB88-vdW": -0.2, "RPBE": -0.19}, {"member": "Mo(110)", "rev-vdW-DF2": -0.12, "r²SCAN+rVV10": -0.19, "optB88-vdW": -0.1, "RPBE": -0.04}, {"member": "Mo(111)", "rev-vdW-DF2": -0.09, "r²SCAN+rVV10": 0.02, "optB88-vdW": -0.1, "RPBE": -0.25}, {"member": "Mo(321)", "rev-vdW-DF2": -0.65, "r²SCAN+rVV10": -0.71, "optB88-vdW": -0.63, "RPBE": -0.74}, {"member": "Mo₃Si(110)", "rev-vdW-DF2": 0.25, "r²SCAN+rVV10": 0.28, "optB88-vdW": 0.28, "RPBE": 0.22}, {"member": "Mo₅Si₃(110)", "rev-vdW-DF2": 0.66, "r²SCAN+rVV10": 0.74, "optB88-vdW": 0.64, "RPBE": 0.64}, {"member": "NbSi₂(10-12)", "note": "SiHF* moves an atom of the slab by 1.15 Å, so it doesn't simply lie on the face as that was cut.", "rev-vdW-DF2": -0.07, "r²SCAN+rVV10": -0.1, "optB88-vdW": -0.1, "RPBE": 0.04}, {"member": "NiSi(010)", "rev-vdW-DF2": -0.5, "r²SCAN+rVV10": -0.69, "optB88-vdW": -0.47, "RPBE": -0.46}, {"member": "NiSi(111)", "rev-vdW-DF2": -0.39, "r²SCAN+rVV10": -0.48, "optB88-vdW": -0.34, "RPBE": -0.33}, {"member": "NiSi₂(111)", "rev-vdW-DF2": 0.11, "r²SCAN+rVV10": 0.17, "optB88-vdW": 0.13, "RPBE": 0.11}, {"member": "Pt(111)", "rev-vdW-DF2": 1.48, "r²SCAN+rVV10": 1.44, "optB88-vdW": 1.56, "RPBE": 1.57}, {"member": "PtSi(011)", "rev-vdW-DF2": -0.21, "r²SCAN+rVV10": -0.21, "optB88-vdW": -0.15, "RPBE": -0.08}, {"member": "Rh(111)", "rev-vdW-DF2": 0.95, "r²SCAN+rVV10": 0.87, "optB88-vdW": 1.02, "RPBE": 1.11}, {"member": "Rh(211)", "rev-vdW-DF2": -0.07, "r²SCAN+rVV10": -0.31, "optB88-vdW": 0.17, "RPBE": 0.14}, {"member": "Ru(0001)", "note": "SiHF* is 0.67 eV higher in rev-vdW-DF2 in the lowest pose found with no bond past the usual limit.", "rev-vdW-DF2": 0.84, "r²SCAN+rVV10": 0.83, "optB88-vdW": 0.89, "RPBE": 0.98}, {"member": "TaSi₂(10-12)", "note": "SiHF* moves an atom of the slab by 1.16 Å, so it doesn't simply lie on the face as that was cut.", "rev-vdW-DF2": -0.02, "r²SCAN+rVV10": 0.04, "optB88-vdW": -0.07, "RPBE": -0.04}, {"member": "Ti₅Si₃(0001)", "note": "SiHF2* has no spin in r²SCAN+rVV10, which would make the slab a stronger magnet. Its energy includes rev-vdW-DF2's change with spin less the clean slab's, of -0.02 eV. SiHF2* had the program's warning on its electronic state: unconfirmed state. F* has no spin in r²SCAN+rVV10, which would make the slab a stronger magnet. Its energy includes rev-vdW-DF2's change with spin less the clean slab's, of -0.04 eV. F* had the program's warning on its electronic state: changed order, unconfirmed state. SiHF* has no spin in r²SCAN+rVV10, which would make the slab a stronger magnet. Its energy includes rev-vdW-DF2's change with spin less the clean slab's, of -0.01 eV. SiHF* had the program's warning on its electronic state: unconfirmed state.", "rev-vdW-DF2": -0.84, "r²SCAN+rVV10": -0.82, "optB88-vdW": -0.84, "RPBE": -0.52}, {"member": "W(110)", "rev-vdW-DF2": -0.08, "r²SCAN+rVV10": -0.12, "optB88-vdW": -0.05, "RPBE": -0.04}, {"member": "ZrSi₂(021)", "rev-vdW-DF2": 0.01, "r²SCAN+rVV10": -0.05, "optB88-vdW": 0.04, "RPBE": 0.01}, {"member": "hexagonal MoSi₂(10-11)", "note": "SiHF2* moves an atom of the slab by 0.97 Å, so it doesn't simply lie on the face as that was cut. SiHF2* has a pose 0.25 eV lower in rev-vdW-DF2 that counts as broken, though its Si–H distance is only 2.18 Å, so its energy depends on where a bond is taken to end.", "rev-vdW-DF2": -0.12, "r²SCAN+rVV10": -0.07, "optB88-vdW": -0.2, "RPBE": -0.28}, {"member": "tetragonal MoSi₂(110)", "rev-vdW-DF2": 0.33, "r²SCAN+rVV10": 0.35, "optB88-vdW": 0.35, "RPBE": 0.37}, {"member": "tetragonal MoSi₂(112)", "rev-vdW-DF2": -0.19, "r²SCAN+rVV10": -0.28, "optB88-vdW": -0.12, "RPBE": -0.02}, {"member": "tetragonal WSi₂(112)", "note": "SiHF* moves distant atoms of the slab by up to 0.45 Å, so its energy may include a change of the face itself.", "rev-vdW-DF2": -0.25, "r²SCAN+rVV10": -0.34, "optB88-vdW": -0.18, "RPBE": -0.08}, {"member": "δ-Ni₂Si(100)", "rev-vdW-DF2": 0.7, "r²SCAN+rVV10": 0.72, "optB88-vdW": 0.75, "RPBE": 0.8}]}, {"quantity": "the barrier, as the rise from the reactants to the highest of them, the top and the products, in eV"}]}